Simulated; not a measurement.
{"formula": "Tl2AlF5", "space_group": "Cmcm", "property": "phonon spectrum", "method": {"name": "harmonic phonons by finite displacements in r²SCAN", "program": "Our DFT code for the forces and phonopy 4.13 for the dynamical matrices, with our own scripts for the force constants, their interpolation and the sums", "known_error": "In our tests of r²SCAN, 11 of 136 crystals with a measured structure had an imaginary mode, and in 7 crystals whose lowest mode was at 20i to 73i cm⁻¹, VASP's lay within 9 cm⁻¹ of it. Those tests had phonopy's usual interpolation, and not this one, which hasn't been tested against measurement. It's least sure for the softest sound waves, which it can make too stiff or too soft, above all in layers, chains or molecules."}, "notes": ["The force constants are from frozen waves at 6 distinct wavevectors, on a superlattice that is at least 12 Å across. 2 further waves were calculated apart, and the interpolation doesn't use them.", "The LO–TO splitting is from Born charges and ε∞ found by perturbation theory in our DFT code with r²SCAN.", "The optical frequencies at Γ are without the shift of the longitudinal modes.", "The zone's boundary is listed only where a wave doubles the cell.", "A negative frequency is an imaginary one.", "Wavevectors q are in the reciprocal axes of the conventional cell.", "The vibrations are calculated without spin–orbit coupling, which can shift them with such heavy atoms.", "The remaining notes are on the crystal's structure and ground state.", "Without spin–orbit coupling, the gap in r²SCAN of a halide of Tl or Pb is typically about 10% too narrow.", "With spin–orbit coupling a gap in r²SCAN is usually too narrow, so it needn't be nearer the real one than the gap without."], "caution": "Some of these results are doubtful; see the notes after them.", "values": {"has_imaginary_modes": null, "highest_frequency_cm-1": 653, "optical_frequencies_at_gamma_cm-1": [-1, 6, 21, 34, 35, 45, 45, 46, 51, 52, 58, 78, 78, 79, 97, 108, 142, 142, 185, 200, 217, 217, 226, 226, 246, 301, 312, 312, 314, 340, 340, 355, 363, 363, 383, 387, 403, 510, 529, 533, 578, 606, 606, 610, 610], "highest_longitudinal_frequency_at_gamma_cm-1": 652, "frequencies_at_zone_boundary_cm-1": {"q = (1, 0, 0)": [-7, 14, 22, 22, 33, 40, 44, 46, 50, 60, 60, 72, 80, 86, 90, 91, 114, 115, 115, 122, 122, 174, 191, 196, 204, 204, 238, 239, 308, 319, 326, 332, 332, 334, 334, 390, 394, 394, 398, 402, 505, 507, 533, 578, 604, 604, 645, 645], "q = (1, 0, 1/2)": [15, 15, 42, 42, 42, 42, 47, 47, 47, 47, 65, 65, 68, 68, 68, 68, 94, 94, 149, 149, 177, 177, 177, 177, 183, 183, 279, 279, 279, 279, 317, 317, 373, 373, 373, 373, 394, 394, 411, 411, 443, 443, 580, 580, 619, 619, 619, 619], "q = (1/2, 1/2, 0)": [18, 22, 24, 26, 27, 33, 35, 41, 43, 61, 65, 66, 69, 74, 81, 81, 92, 106, 122, 125, 140, 187, 188, 206, 214, 221, 230, 236, 315, 315, 317, 331, 332, 339, 349, 363, 387, 389, 394, 402, 508, 516, 533, 578, 605, 607, 610, 653], "q = (0, 0, 1/2)": [21, 21, 21, 21, 45, 45, 45, 45, 45, 45, 61, 61, 81, 81, 81, 81, 102, 102, 157, 157, 157, 157, 193, 193, 199, 199, 279, 279, 279, 279, 326, 326, 355, 355, 355, 355, 385, 385, 435, 435, 465, 465, 591, 591, 608, 608, 608, 608], "q = (1/2, 1/2, 1/2)": [26, 26, 29, 29, 40, 40, 45, 45, 50, 50, 63, 63, 64, 64, 86, 86, 97, 97, 154, 154, 163, 163, 180, 180, 188, 188, 275, 275, 283, 283, 323, 323, 355, 355, 374, 374, 388, 388, 424, 424, 446, 446, 583, 583, 606, 606, 626, 626]}, "dispersion_cm-1": {"(ζ, 0, 0)": {"ζ = 0": [-1, 0, 0, 0, 6, 21, 34, 35, 45, 45, 46, 51, 52, 58, 78, 78, 97, 108, 142, 142, 142, 185, 200, 217, 217, 226, 235, 246, 301, 312, 312, 314, 340, 340, 355, 363, 383, 387, 388, 403, 510, 529, 533, 578, 606, 610, 610, 652], "ζ = 1/2*": [19, 19, 21, 21, 28, 39, 42, 44, 46, 60, 62, 64, 66, 70, 71, 89, 97, 106, 130, 131, 133, 188, 188, 210, 210, 221, 232, 237, 312, 317, 323, 324, 329, 336, 338, 382, 384, 390, 397, 402, 508, 517, 533, 578, 607, 608, 621, 645], "ζ = 1": [-7, 14, 22, 22, 33, 40, 44, 46, 50, 60, 60, 72, 80, 86, 90, 91, 114, 115, 115, 122, 122, 174, 191, 196, 204, 204, 238, 239, 308, 319, 326, 332, 332, 334, 334, 390, 394, 394, 398, 402, 505, 507, 533, 578, 604, 604, 645, 645]}, "(0, ζ, 0)": {"ζ = 0": [-1, 0, 0, 0, 6, 21, 34, 35, 45, 45, 46, 51, 52, 58, 78, 78, 97, 108, 142, 142, 142, 185, 200, 217, 217, 226, 235, 246, 301, 312, 312, 314, 340, 340, 355, 363, 383, 387, 388, 403, 510, 529, 533, 578, 606, 610, 610, 652], "ζ = 1/2*": [18, 19, 21, 21, 28, 40, 41, 44, 46, 60, 61, 64, 67, 70, 70, 89, 97, 106, 130, 131, 133, 188, 188, 210, 210, 221, 231, 237, 312, 317, 323, 324, 329, 336, 338, 382, 384, 390, 397, 402, 508, 517, 533, 578, 607, 608, 621, 645], "ζ = 1": [-7, 14, 22, 22, 33, 40, 44, 46, 50, 60, 60, 72, 80, 86, 90, 91, 114, 115, 115, 122, 122, 174, 191, 196, 204, 204, 238, 239, 308, 319, 326, 332, 332, 334, 334, 390, 394, 394, 398, 402, 505, 507, 533, 578, 604, 604, 645, 645]}, "(0, 0, ζ)": {"ζ = 0": [-1, 0, 0, 0, 6, 21, 34, 35, 45, 45, 51, 52, 58, 78, 78, 79, 97, 108, 121, 142, 142, 185, 200, 217, 217, 226, 226, 246, 301, 312, 312, 340, 340, 355, 363, 363, 383, 387, 400, 403, 510, 529, 562, 578, 606, 606, 610, 610], "ζ = 1/4*": [15, 15, 18, 18, 30, 39, 43, 43, 45, 45, 55, 63, 63, 74, 81, 81, 99, 106, 143, 143, 150, 187, 187, 187, 198, 234, 252, 252, 301, 301, 308, 346, 346, 346, 361, 361, 384, 387, 412, 415, 488, 502, 577, 588, 606, 606, 609, 609], "ζ = 1/2": [21, 21, 21, 21, 45, 45, 45, 45, 45, 45, 61, 61, 81, 81, 81, 81, 102, 102, 157, 157, 157, 157, 193, 193, 199, 199, 279, 279, 279, 279, 326, 326, 355, 355, 355, 355, 385, 385, 435, 435, 465, 465, 591, 591, 608, 608, 608, 608]}}, "density_of_states": {"bin_width_cm-1": 40, "percent_of_modes": [11, 19, 8, 5, 8, 4, 3, 6, 8, 9, 3, 2, 2, 1, 3, 8, 1], "percent_imaginary": "<0.1"}, "mean_frequency_cm-1": null, "zero_point_energy_meV_per_atom": null, "vibrational_entropy_J_per_K_mol_atoms": null, "isochoric_heat_capacity_J_per_K_mol_atoms": null}, "structure": {"cell": {"a": 8.831, "b": 8.832, "c": 7.456}, "sites": [["Tl", "8g", 0.2494, 0.2521, 0.25], ["Al", "4a", 0, 0, 0], ["F", "4c", 0, 0.0043, 0.25], ["F", "8e", 0.203, 0, 0], ["F", "8f", 0, 0.203, 0.5049]], "relaxed_in": "r²SCAN", "starting_structure": "a calculated one from the Materials Project"}, "ground_state": {"method": "r²SCAN", "program": "our DFT code", "energy_above_hull_meV_per_atom": 12, "magnetic_order": "none"}, "notes_on_the_results": {"notes": ["For the interpolation, each force constant, apart from the dipoles' part, which is summed by Ewald's method, is shared among its pair's periodic images, with weights that fall as the seventh power of their distance, and the shares are then adjusted to meet Born and Huang's conditions of rotational invariance and zero stress. That leaves the modes at the superlattice's own wavevectors as they were calculated.", "Calculated apart, the lowest mode is 13 cm⁻¹ at q = (1/4, 0, 0), where the interpolation gives 13, and 3i cm⁻¹ at q = (0, 1, 1/8), where the interpolation gives 3i.", "It isn't settled whether any mode is imaginary. The lowest calculated mode is 7i cm⁻¹ at the zone-boundary point q = (1, 0, 0). That mode's stiffness is within the calculation's noise of zero. It has 88% of its kinetic energy on Tl and 12% on F. Tl moves furthest.", "The sums over the modes don't count as values, since they need every mode to be real, which is in doubt. With every imaginary mode taken as a real one of the same size, the sums over the zone give a mean frequency of 244 cm⁻¹, a zero-point energy of 45.4 meV per atom, and at 298 K an entropy of 33.7 and a heat capacity of 21.3 J/(K·mol of atoms). The lowest gap in the spectrum runs from 592 to 604 cm⁻¹.", "The dispersion's lines are in the reciprocal axes of the conventional cell, and run from Γ up to the wave that doubles the primitive cell. A point with * is interpolated, which is least sure for the lowest branches, and can make a real mode imaginary, or an imaginary one real. At ζ = 0 the longitudinal modes have their shift for that direction.", "The remaining notes are on the crystal's structure and ground state.", "The crystal's structure is within 0.1 Å of space group P4/mmm."]}, "run_times": {"this_property": ["Our DFT code, r²SCAN single point, 21 runs (16 atoms): from 12 s to 24 s (both of those: 32 k-points) on 4 vCPUs (AMD EPYC), summing to 6.9 min.", "Our DFT code, r²SCAN single point, 65 runs: from 8 s (32 atoms, 16 k-points) to 2.1 min (128 atoms, 9 k-points) on 16 vCPUs, summing to 34 min.", "Our DFT code, r²SCAN DFPT permittivity and Born charges with their ground state (16 atoms, 32 k-points, further k-points of its own for the field's response): 15 s on 16 vCPUs (AMD EPYC).", "phonopy, phonon spectrum and thermal properties from given force constants (16 atoms): 4 s on 4 vCPUs (AMD EPYC).", "phonopy, phonon spectrum and thermal properties from given force constants (16 atoms): 21 s on 1 vCPU (Intel Xeon).", "phonopy, phonon density of states from given force constants (16 atoms): 5 s on 1 vCPU (Intel Xeon).", "phonopy, phonon dispersion from given force constants (16 atoms): 1 s on 1 vCPU (Intel Xeon).", "Together these used 9.7 vCPU-hours."]}}